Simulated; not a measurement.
{"formula": "SnSe", "space_group": "Pnma", "property": "the elastic constants, and the bulk, shear and Young's moduli", "method": {"name": "small strains, starting from the crystal as relaxed in r²SCAN", "program": "VASP 6.6.1", "run_in": "r²SCAN", "as_run": ["VASP strained the relaxed crystal, in r²SCAN."], "by_quantity": ["bulk modulus: r²SCAN, Hill's mean"], "in_general": "The cell is strained slightly along each independent direction, its atoms are relaxed, and the elastic constants are read from the stresses, in the ground state's own method and magnetic order. The moduli are Hill's means for a dense polycrystal at 0 K. They say how a perfect crystal gives at first, and nothing of when it yields or breaks. Our DFT code, VASP or ABINIT gives the forces and stresses, and our own scripts fit the constants to them. Outside our DFT code they also relax the atoms, and they correct VASP's stress for its cutoff."}, "notes": ["VASP strained the relaxed crystal, in r²SCAN."], "structure": {"cell": {"a": 11.673, "b": 4.126, "c": 4.702}, "sites": [["Sn", "4c", 0.1197, 0.25, 0.126], ["Se", "4c", 0.3521, 0.25, 0.0131]], "relaxed_in": "r²SCAN", "starting_structure": "a calculated one from the Materials Project"}, "values": {"bulk_modulus_in_GPa": 24, "shear_modulus_in_GPa": 16, "Young's_modulus_in_GPa": 39}, "notes_on_the_results": {"notes": ["Elastic constants in GPa (atoms relaxed under strains of about 1%, x along a and y in the plane of a and b): C₁₁ = 40.9, C₁₂ = 9.4, C₁₃ = 12.4, C₂₂ = 68.6, C₂₃ = 26.2, C₃₃ = 26.5, C₄₄ = 28.9, C₅₅ = 17.2, C₆₆ = 15.7.", "A polycrystal, by Hill's mean: bulk modulus 23.8 GPa, shear modulus 15.9 GPa, Young's modulus 39.0 GPa, Poisson's ratio 0.23."]}, "run_times": {"this_calculation": ["The learned potential PET-OMat, finite-difference Hessian to precondition DFT's relaxation, 7 runs (8 atoms): 8 to 10 s each on 4 vCPUs (AMD EPYC), summing to 61 s.", "VASP, r²SCAN relaxation in a fixed cell for the elastic constants, 7 runs (8 atoms, 80 k-points): from 98 s (2 steps) to 5.4 min (4 steps) on 16 vCPUs, summing to 25 min.", "Together these used 6.7 vCPU-hours."]}}